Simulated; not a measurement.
{"formula": "AuSb2", "space_group": "P-3m1", "property": "plasma frequency and Fermi velocity", "method": {"name": "r²SCAN+rVV10", "program": "The DFT code and BoltzTraP2 26.3.1", "known_error": "In our tests on 28 metals, its plasma frequencies missed the measured ones by 13% in the median and were mostly too high, most of all in the magnets Fe and FeSn, at 1.7 and 2.6 times the measured."}, "notes": ["BoltzTraP2 interpolated the bands from 2206 irreducible k-points. The sums over the Fermi surface are at 300 K, without spin–orbit coupling. The plasma frequency is Drude's, unscreened. All electrons are taken to have one mean free path λ, which isn't calculated. Correlations that make electrons heavier are left out."], "caution": "The crystal's structure or ground state is in some doubt; see the notes after the results.", "structure": {"cell": {"a": 4.116, "c": 5.006}, "sites": [["Au", "1a", 0, 0, 0], ["Sb", "2d", "1/3", "2/3", 0.2942]], "relaxed_in": "r²SCAN+rVV10", "starting_structure": "a calculated one from the Alexandria database"}, "values": {"plasma_frequency_eV": 8.77, "rms_fermi_velocity_1e5_m_per_s": 11.7, "resistivity_times_mean_free_path_1e-16_ohm_m2": 8.1, "lowest_plasma_frequency_eV": 8.45, "highest_plasma_frequency_eV": 8.93, "resistivity_times_mean_free_path_along_best_axis_1e-16_ohm_m2": 7.95, "resistivity_times_mean_free_path_along_worst_axis_1e-16_ohm_m2": 8.44}, "ground_state": {"method": "r²SCAN+rVV10", "program": "dft", "energy_above_hull_meV_per_atom": 33, "magnetic_order": "none"}, "notes_on_the_results": {"notes": ["The plasma frequency is 8.93 eV in the ab plane and 8.45 along c, with a root mean square of 8.77. On their own k-mesh, these sums have 0.53 states per eV and atom at the Fermi level.", "The resistivity times λ is 7.95 × 10⁻¹⁶ Ω m² in the ab plane and 8.44 along c, with a harmonic mean of 8.10.", "The remaining notes are on the crystal's structure and ground state.", "The crystal lies 33 meV per atom above another structure of this formula, a measured one (COD 9016730) in space group Pa-3."]}, "run_times": {"this_property": ["r²SCAN+rVV10 single point with band energies, 5 runs (3 atoms, 800 k-points): from 13 s (bands at 101 k-points) to 22 s (bands at 306 k-points) on 4 vCPUs (Intel Xeon), summing to 90 s.", "r²SCAN+rVV10 single point with band energies, 2 runs (3 atoms, 800 k-points): 14 s (bands at 724 k-points) and 21 s (bands at 2,206 k-points) on 16 vCPUs (Intel Xeon).", "BoltzTraP2, band interpolation and Boltzmann transport, 4 runs (3 atoms): from 9 s (5 bands, 101 irreducible k-points) to 33 s (6 bands, 2,206 irreducible k-points) on 4 vCPUs (Intel Xeon), summing to 72 s.", "Together these used 20 vCPU-minutes."]}}